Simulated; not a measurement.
{"title": "CH₃• taking H from (*Ge)₂(*SiH)GeH, on Si₀.₅Ge₀.₅(100)-(2×1), with one H on each dimer atom", "sort": "abstraction by a radical", "process": "chemical etching, by neutral molecules or atoms in a vacuum, with no ions, light or solvent", "equation": "(*Ge)₂(*SiH)GeH + CH₃(g) → (*Ge)₂(*SiH)Ge• + CH₄(g)", "notation": "A star marks an atom that is bound to the rest of the solid, a dot a dangling bond, and (g) one molecule or atom in the gas.", "surface": "Si₀.₅Ge₀.₅(100)-(2×1), with one H on each dimer atom.", "molecules": ["CH₃, methyl radical"], "series": [{"series": "A radical takes an atom from the surface (the surface: Si₀.₅Ge₀.₅(100)-(2×1), with one H on each dimer atom; the site: 1; the bond: to H; the atom's end groups: H; the atom's bonds to the solid: 3)", "what_changes": "the etchant", "here": "CH₃"}, {"series": "A radical takes an atom from the surface (the etchant: CH₃; the atom's end groups: H; the atom's bonds to the solid: 3; the kind of bond: an end group's)", "what_changes": "the surface and its site", "here": "Si₀.₅Ge₀.₅(100)-(2×1), with one H on each dimer atom; site 1; (*Ge)₂(*SiH)GeH; bond to H"}], "method": {"slab": "The slab was cut from the bulk crystal, with 7 atomic layers and an H-capped back. The lowest 2 layers and their H are held. For this record DFT relaxed all but the 32 held atoms of the slab's 80 (Ge₂₈Si₂₈H₂₄), in a periodic cell of 11.07 by 11.07 Å at 90° (1.22 nm²) that is 27.5 Å high.", "dft": "Plane-wave PAW DFT, with a cutoff of 510 eV (around which the plane waves fade out), a 2×2 mesh of k-points shifted from Γ by 0.5 and 0.5 of a step, Gaussian smearing of 0.01 eV and a dipole correction. Each gas is one molecule in a box, at the same cutoff. Structures were converged on r²SCAN+rVV10's own forces, to 0.03 eV/Å unless a doubt says otherwise, by our optimiser, in which a learned potential only chooses the next point. Each energy is then a single point with a search for lower electronic states, magnetic ones included. The values in HSE06-D3(BJ), rev-vdW-DF2 and RPBE are such single points on r²SCAN+rVV10's structures, and not those methods' own minima or saddles. RPBE has no dispersion term, so can put a state that dispersion binds, as it does a large adsorbed molecule, far too high.", "search": "Paths were searched with the potential PET-MAD (PET-MAD-S 1.6, learned from r²SCAN without spin), with D3(BJ) added. From 1 choice of reacting atoms it relaxed 80 poses with the bonds half made, tried to climb from 15 of them to saddles, and drove the bonds from 10 other starts, and found 10 paths, repeats included. One of the lowest paths was then tried in DFT. A lower path, or another reaction altogether, may exist. Any barrier between the gas and the path's start wasn't searched for in DFT. Beside those counts, a second search from 31 new starts, with another learned potential, offered DFT no further path. The lowest product was also sought by a second search, from new starts.", "clusters": "A value “on a cluster” is the slab's in HSE06-D3(BJ), plus the named method's less HSE06-D3(BJ)'s on CH13Ge3Si, which is cut from each structure around the reacting atoms, with H on its 8 cut bonds. A gas is its own cluster. Those runs are the DFT code's, all-electron and scalar-relativistic, with the functionals in x2c-TZVPPall with added diffuse functions, and with no counterpoise correction. CCSD(T) is on restricted Hartree–Fock orbitals, with a frozen core and frozen natural orbitals, in x2c-TZVPPall, and MP2 adds the step to x2c-QZVPPall with diffuse functions, without extrapolating. Whatever the cluster leaves out, such as most of a molecule's binding by dispersion, stays the hybrid's. As a test of the cut, the change from r²SCAN+rVV10 to HSE06-D3(BJ) in the reaction energy differs by 0.02 eV between cluster and slab, or 2% of that value.", "zero_point_terms": "They are harmonic, from the vibrations of 10 atoms at and around the reacting bonds, with all the others held."}, "known_errors": ["For five abstractions of H from silanes and germane by H or Br atoms in the gas, whose measured activation energies are 0.03 to 0.22 eV, r²SCAN+rVV10 and HSE06-D3(BJ) gave no barrier, and CCSD(T) on r²SCAN+rVV10's paths was 67% too low, so all missed our mark.", "In a random 44 steps with a whole barrier, a harder search from another seed moved that by a mean 0.04 eV (3%), and lowered no highest saddle by over 0.05 eV, but in two it found only a barrier 0.3 or 0.5 eV (5 or 48%) higher. Of eight with a partial or stray path, it lowered one by 1.05 eV (75% of those barriers' mean). Of 11 with no barrier, it gave a saddle in one. ", "Energies are electronic ones, extrapolated to no smearing, with no zero-point, thermal or entropy terms and no spin–orbit coupling. They hold for this slab and coverage, and the slab's size wasn't varied for this case."], "doubts": ["Semilocal DFT spreads an unpaired electron too widely, which usually lowers a radical's barriers, and can remove them.", "The alloy is one random arrangement, with each layer half Ge and every dimer Si–Ge, whereas Ge gathers at a real face."], "reacting_bonds": {"mechanism_searched": "The radical takes H from Ge, and leaves with it.", "site_and_mechanism": "directly", "bonds_to_form": ["C81–H76"], "bonds_to_break": ["Ge52–H76"]}, "outcome": "No barrier was found along this path. DFT followed it downhill to the reacted state. It starts 0.08 eV below the reactants apart, with the gas's nearest atom 2.7 Å from one of the surface's. That took a rough scan of the bonds' lengths out of a shallow minimum, which rose by no more than 0.02 eV. The step's largest rise is from the path's end to the products apart.", "values": [{"quantity": "barrier from the path's start to its end", "definition": "No saddle was found, in r²SCAN+rVV10. The other methods didn't test that.", "eV": {"r²SCAN+rVV10": 0.0}}, {"quantity": "largest rise", "definition": "Each method's own largest rise from one state to a later one, between the reactants and the products, among the states that it calculated. In r²SCAN+rVV10 it's from the path's end to the products apart.", "eV": {"r²SCAN+rVV10": 0.14, "CCSD(T) on a cluster": 0.16, "HSE06-D3(BJ)": 0.18, "rev-vdW-DF2": 0.13, "RPBE": 0.03, "ωB97M-V on a cluster": 0.16}, "agreement": "The slab's 3 methods with dispersion span 0.05 eV, or 36% of r²SCAN+rVV10's value.", "zero_point_term_to_add_eV": {"r²SCAN+rVV10": -0.03}}, {"quantity": "adsorption energy", "definition": "The energy of the path's start less that of the reactants apart. It's negative where the gas binds, before it reacts. Only places near the reacting sites were searched.", "eV": {"r²SCAN+rVV10": -0.08, "CCSD(T) on a cluster": -0.09, "HSE06-D3(BJ)": -0.12, "rev-vdW-DF2": -0.1, "RPBE": 0.03, "ωB97M-V on a cluster": -0.1}, "agreement": "The slab's 3 methods with dispersion agree on the sign, and span 0.04 eV.", "zero_point_term_to_add_eV": {"r²SCAN+rVV10": 0.04}}, {"quantity": "reaction energy", "definition": "The energy of the products apart less that of the reactants apart. It's negative where the step releases energy. The surface after was relaxed from this path's end, and may not be in its lowest form.", "eV": {"r²SCAN+rVV10": -1.49, "CCSD(T) on a cluster": -1.53, "HSE06-D3(BJ)": -1.6, "rev-vdW-DF2": -1.69, "RPBE": -1.68, "ωB97M-V on a cluster": -1.61}, "agreement": "The slab's 3 methods with dispersion agree on the sign, and span 0.20 eV, or 13% of r²SCAN+rVV10's value. RPBE, without dispersion, has the same sign as r²SCAN+rVV10.", "zero_point_term_to_add_eV": {"r²SCAN+rVV10": 0.2}}, {"quantity": "reaction energy before anything leaves", "definition": "The energy of the path's end less that of the reactants apart.", "eV": {"r²SCAN+rVV10": -1.62, "CCSD(T) on a cluster": -1.69, "HSE06-D3(BJ)": -1.78, "rev-vdW-DF2": -1.82, "RPBE": -1.56, "ωB97M-V on a cluster": -1.77}, "agreement": "The slab's 3 methods with dispersion agree on the sign, and span 0.20 eV, or 12% of r²SCAN+rVV10's value. RPBE, without dispersion, has the same sign as r²SCAN+rVV10.", "zero_point_term_to_add_eV": {"r²SCAN+rVV10": 0.24}}, {"quantity": "desorption energy of what leaves", "definition": "The energy of the products apart less that of the path's end. It includes the surface's relaxation afterwards, and no barrier to it was searched for.", "eV": {"r²SCAN+rVV10": 0.14, "CCSD(T) on a cluster": 0.16, "HSE06-D3(BJ)": 0.18, "rev-vdW-DF2": 0.13, "RPBE": -0.12, "ωB97M-V on a cluster": 0.16}, "agreement": "The slab's 3 methods with dispersion agree on the sign, and span 0.05 eV, or 36% of r²SCAN+rVV10's value. RPBE, without dispersion, has the opposite sign to r²SCAN+rVV10.", "zero_point_term_to_add_eV": {"r²SCAN+rVV10": -0.03}}], "notes": ["A separate search over sites and conformers found no product of this equation alone that lies more than 0.05 eV below this path's."], "states": {"about": "All of these are r²SCAN+rVV10's, unless a key names another method. An atom's number is its place in the cell, and a bonded neighbour is any atom within about 1.3 times the sum of the covalent radii, which at a saddle can be a mere contact. Energies count from the surface before the step, with any arriving gas far away. Stiff vibrations are the harmonic ones above 1300 cm⁻¹, of the atoms around the reacting bonds alone. Bader's charges are left out where their basins were doubtful, and on a slab with covalent bonds between like atoms, where their signs can mislead. Löwdin's are on another scale, and are too positive by the electrons that their orbitals miss, as their mean shows. Atoms' moments are Hirshfeld's. A slab's gap and edges are those of the whole thin slab at its k-points, surface states and underside included, so they aren't the material's own. Those points omit Γ, so they can overstate even the slab's gap, and serve only to compare states. Where a molecule has no bound empty level, its LUMO is a state of its box. The dipole is the whole cell's, and is positive where its positive end is on top.", "in_order": [{"state": "the surface before the step", "is": "a minimum", "lengths_Å": {"Ge52–H76": 1.54}, "stiff_vibrations_per_cm": [2054, 2159], "bonded_neighbours_Å": {"Ge52": "H76 1.54, Ge44 2.44, Ge45 2.45, Si49 2.45", "H76": "Ge52 1.54"}, "loewdin_charges_e": {"Ge52": 0.08, "H76": -0.02, "mean of all atoms": 0.03}, "gap_eV": {"r²SCAN+rVV10": 1.68, "HSE06-D3(BJ)": 2.07}, "band_edges_from_the_vacuum_eV": {"r²SCAN+rVV10": {"highest_filled": -5.06, "lowest_empty": -3.38}, "HSE06-D3(BJ)": {"highest_filled": -5.27, "lowest_empty": -3.2}}, "dipole_e_Å": 0.01}, {"state": "the arriving gas", "is": "a molecule of CH₃", "stiff_vibrations_per_cm": [1401, 1403, 3116, 3294, 3297], "bonded_neighbours_Å": {"C81": "H83 1.08, H82 1.08, H84 1.08"}, "loewdin_charges_e": {"C81": -0.48, "mean of all atoms": 0.04}, "moments_muB": {"molecule": 1.0, "C81": 0.82}, "homo_lumo_gap_eV": {"r²SCAN+rVV10": 3.84, "HSE06-D3(BJ)": 4.4}}, {"state": "the path's start", "is": "a minimum", "energy_eV": -0.08, "lengths_Å": {"C81–H76": 2.74, "Ge52–H76": 1.54}, "stiff_vibrations_per_cm": [1400, 1401, 2049, 2157, 3112, 3288, 3290], "bonded_neighbours_Å": {"Ge52": "H76 1.54, Ge44 2.44, Ge45 2.45, Si49 2.45", "H76": "Ge52 1.54", "C81": "H82 1.08, H83 1.08, H84 1.08"}, "loewdin_charges_e": {"Ge52": 0.08, "H76": -0.01, "C81": -0.48, "mean of all atoms": 0.03}, "moments_muB": {"cell": 1.0, "C81": 0.79}, "gap_eV": {"r²SCAN+rVV10": 1.67, "HSE06-D3(BJ)": 2.07}, "dipole_e_Å": 0.03}, {"state": "the path's end", "is": "a minimum", "energy_eV": -1.62, "lengths_Å": {"C81–H76": 1.09, "Ge52–H76": 3.46}, "bonded_neighbours_Å": {"Ge52": "Ge44 2.45, Ge45 2.46, Si49 2.46", "H76": "C81 1.09", "C81": "H84 1.09, H82 1.09, H83 1.09, H76 1.09"}, "loewdin_charges_e": {"Ge52": 0.0, "H76": 0.18, "C81": -0.64, "mean of all atoms": 0.03}, "moments_muB": {"cell": -1.0, "Ge52": -0.53}, "gap_eV": {"r²SCAN+rVV10": 0.9, "HSE06-D3(BJ)": 1.24}, "dipole_e_Å": 0.02}, {"state": "the surface after the step", "is": "a minimum", "stiff_vibrations_per_cm": [2159], "bonded_neighbours_Å": {"Ge52": "Ge44 2.45, Ge45 2.45, Si49 2.46"}, "loewdin_charges_e": {"Ge52": 0.0, "mean of all atoms": 0.03}, "moments_muB": {"cell": -1.0, "Ge52": -0.55}, "gap_eV": {"r²SCAN+rVV10": 0.9, "HSE06-D3(BJ)": 1.24}, "band_edges_from_the_vacuum_eV": {"r²SCAN+rVV10": {"highest_filled": -4.98, "lowest_empty": -4.08}, "HSE06-D3(BJ)": {"highest_filled": -5.14, "lowest_empty": -3.9}}, "dipole_e_Å": -0.01}, {"state": "the leaving gas", "is": "a molecule of CH₄", "lengths_Å": {"C81–H76": 1.09}, "bonded_neighbours_Å": {"H76": "C81 1.09", "C81": "H76 1.09, H82 1.09, H84 1.09, H83 1.09"}, "loewdin_charges_e": {"H76": 0.21, "C81": -0.65, "mean of all atoms": 0.04}, "homo_lumo_gap_eV": {"r²SCAN+rVV10": 9.73, "HSE06-D3(BJ)": 10.18}}]}, "structures": {"about": "Positions in Å of the reacting groups and the atoms that hold them, with the vacuum along +z. The minima and saddles are r²SCAN+rVV10's. The slab is periodic in its plane, so two bonded atoms may be printed a cell apart.", "the path's start": "Ge44 6.83 1.44 13.94; Ge45 9.63 4.24 13.85; Si49 6.07 5.07 15.11; Ge52 7.78 3.33 15.16; H76 8.19 2.98 16.60; C81 7.14 1.45 18.61; H82 7.81 2.06 19.19; H83 7.47 0.50 18.22; H84 6.13 1.78 18.42", "the path's end": "Ge44 6.83 1.43 13.94; Ge45 9.64 4.23 13.85; Si49 6.05 5.09 15.11; Ge52 7.77 3.33 15.17; H76 8.38 0.19 16.50; C81 8.47 0.29 17.58; H82 9.17 1.09 17.81; H83 8.84 -0.65 18.00; H84 7.49 0.52 18.00"}, "run_times": ["search for the step's paths with the learned potential PET-MAD and D3(BJ) (84 atoms): 822 s on 16 vCPUs (AMD EPYC).", "starts for a second search with the learned potential PET-MAD and D3(BJ) (84 atoms): 262 s on 8 vCPUs (AMD EPYC).", "searches for saddles and their ends with a learned potential, and not DFT (84 atoms): 21 s on one shared H100.", "r²SCAN+rVV10 relaxation, with the learned potential PET-MAD choosing the steps, 4 runs (79 to 80 atoms): 54 to 473 s each on 16 vCPUs (AMD EPYC, Intel Xeon).", "r²SCAN+rVV10 single point, with a search for lower electronic states, 6 runs (79 to 84 atoms): 122 to 699 s each on 16 vCPUs (AMD EPYC, Intel Xeon).", "r²SCAN+rVV10 relaxation of a molecule in the DFT code, with the learned potential PET-MAD choosing the steps, 3 runs (4 to 5 atoms): 15 to 26 s each on 8 vCPUs (AMD EPYC, Intel Xeon).", "r²SCAN+rVV10 single point of a molecule in the DFT code, with a search for lower electronic states, 3 runs (4 to 5 atoms): 16 to 22 s each on 8 vCPUs (AMD EPYC).", "r²SCAN+rVV10 search for saddles and their ends in the DFT code, with the learned potential PET-MAD choosing the steps (84 atoms): 1,535 s on 16 vCPUs (Intel Xeon 6975P-C).", "search for the lowest product with the learned potential PET-MAD and D3(BJ) (84 atoms): 89 s on 16 vCPUs (AMD EPYC).", "first guesses at the step's saddles with the learned potential PET-MAD and D3(BJ) (84 atoms): 227 s on 16 vCPUs (AMD EPYC).", "relaxations with a learned potential, and not DFT (79 atoms): 5 s on one shared H100.", "checks of the proposed structures with the learned potential PET-MAD and D3(BJ) (84 atoms): 22 s on 8 vCPUs (AMD EPYC).", "rev-vdW-DF2 single point of a molecule in the DFT code, with a search for lower electronic states, 2 runs (4 to 5 atoms): 11 s each on 8 vCPUs (AMD EPYC).", "RPBE single point of a molecule in the DFT code, with a search for lower electronic states, 2 runs (4 to 5 atoms): 6 to 8 s each on 8 vCPUs (AMD EPYC).", "HSE06-D3(BJ) single point of a molecule in the DFT code, with a search for lower electronic states, 2 runs (4 to 5 atoms): 9 to 10 s each on 8 vCPUs (AMD EPYC).", "rev-vdW-DF2 single point, with a search for lower electronic states (80 atoms): 89 s on 16 vCPUs (AMD EPYC).", "RPBE single point, with a search for lower electronic states (80 atoms): 61 s on 16 vCPUs (Intel Xeon).", "HSE06-D3(BJ) single point, with a search for lower electronic states (80 atoms): 20 s on one H100.", "rev-vdW-DF2 single points on 3 structures in the DFT code, with a search for lower electronic states (84 atoms): 612 s on 16 vCPUs (Intel Xeon).", "RPBE single points on 3 structures in the DFT code, with a search for lower electronic states (84 atoms): 802 s on 16 vCPUs (Intel Xeon).", "HSE06-D3(BJ) single points on 3 structures in the DFT code, with a search for lower electronic states (84 atoms): 1,328 s on 16 vCPUs (AMD EPYC).", "r²SCAN+rVV10 force constants by finite differences in the DFT code, 4 runs (79 to 84 atoms): 399 to 2,122 s each on 16 vCPUs (AMD EPYC, Intel Xeon).", "r²SCAN+rVV10 force constants by finite differences in the DFT code, 2 runs (4 to 5 atoms): 53 to 110 s each on 8 vCPUs (AMD EPYC, Intel Xeon).", "single points of a molecule or a capped cluster in HSE06-D3(BJ), ωB97M-V, r²SCAN+rVV10, in a triple-zeta basis, in the DFT code, 6 runs (4 to 18 atoms): 3 to 18 s each on 8 vCPUs (AMD EPYC, Intel Xeon).", "CCSD(T) of a molecule or a capped cluster in a triple-zeta basis, with MP2 in a quadruple-zeta one, in the DFT code, 4 runs (13 to 18 atoms): 51 to 218 s each on 16 vCPUs (AMD EPYC, AMD EPYC 9R45, Intel Xeon).", "CCSD(T) of a molecule or a capped cluster in a triple-zeta basis, with MP2 in a quadruple-zeta one, in the DFT code, 2 runs (4 to 5 atoms): 3 to 8 s each on 8 vCPUs (AMD EPYC, Intel Xeon)."]}